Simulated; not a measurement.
{"formula": "CsCuAlF6", "space_group": "Imma", "property": "orbital make-up of the electronic states", "method": {"name": "r²SCAN+U (U = 3 eV on Cu), with Löwdin's projections of the states", "program": "our DFT code", "known_error": "In our tests on eleven compounds of Cr to Ni, VASP's U, which acts on other orbitals than our DFT code's, gave the d states 1 to 9 points more of the valence edge, in one made the lowest empty state another band's, and moved the d states' centre up by up to 0.4 eV and the anion's p down by up to 0.6 in the five where those were compared, while another choice of orbitals often changes a share by 10 to 60% of itself."}, "notes": ["Our DFT code projects the states on free atoms' orbitals, made orthogonal by Löwdin's method, and our own script averages over energy, so counts and shares are approximate.", "A shell's centre is the mean energy of the middle 80% of its filled states, over all its element's atoms, and its marks are the means around their 10% and 90% points. Its count includes its share of the bonds, so a formally empty shell has one too.", "What a shell has below the lowest energy that is counted, as in the 2s bands of N, O and F, is left out, so its count can be short.", "Energies are from the valence-band top, and states are counted down to −12 eV, or −17 for Cs 5p. A shell may have gaps between its marks, so its centre is a mean and needn't be a level. Weight in a distant band can pull a mark far out, and the centre too.", "The U lowers the filled states of the shell that it acts on and raises the empty ones, so these figures depend on its size.", "The shares of the highest filled and the lowest empty state are means over any states that are degenerate with them. Those within 0.3 eV can differ, since a flatter band nearby can outweigh that state.", "The rest of the states lies in shells that aren't named, such as most elements' outer s, or in no orbital, as between the atoms. Most metals' empty p shells aren't projected on, so their neighbours' counts and shares take in part of that weight.", "The empty d shell of Cs isn't projected on, so the other atoms' shares take in part of that weight.", "These states are calculated without spin–orbit coupling, which would split Cs 5p.", "The remaining notes are on the crystal's structure and ground state.", "In our tests on five chlorides and bromides, the gap in r²SCAN with a U was up to 1.5 eV too narrow. We have tested no fluoride, whose gap may be several eV too narrow.", "r²SCAN+U can choose the wrong magnetic order, or give one to a crystal that really has none."], "caution": "The crystal's structure or ground state is in some doubt; see the notes after the results.", "values": {"filled_shells": {"Cs 5p": {"electrons_per_atom": 6.0, "centre_eV": -5.56, "lower_mark_eV": -5.9, "upper_mark_eV": -4.2}, "Cu 3d": {"electrons_per_atom": 9.1, "centre_eV": -2.75, "lower_mark_eV": -5.1, "upper_mark_eV": -0.6}, "Al 3p": {"electrons_per_atom": 0.5, "centre_eV": -4.64, "lower_mark_eV": -6.0, "upper_mark_eV": -2.5}, "F 2p": {"electrons_per_atom": 5.7, "centre_eV": -3.06, "lower_mark_eV": -5.3, "upper_mark_eV": -1.5}}, "shares_within_0.3_eV_of_the_valence_band_top_percent": {"Cu 3d": 60, "F 2p": 38, "the rest": 2}, "shares_within_0.3_eV_of_the_conduction_band_bottom_percent": {"Cu 3d": 81, "F 2p": 15, "the rest": 3}, "shares_of_the_highest_filled_state_percent": {"Cu 3d": 59, "F 2p": 39, "the rest": 2}, "shares_of_the_lowest_empty_state_percent": {"Cu 3d": 82, "F 2p": 14, "the rest": 4}}, "structure": {"cell": {"a": 7.035, "b": 7.146, "c": 10.253}, "sites": [["Cs", "4e", 0, 0.25, 0.6308], ["Cu", "4c", 0.25, 0.25, 0.25], ["Al", "4a", 0, 0, 0], ["F", "4e", 0, 0.25, 0.3217], ["F", "4e", 0, 0.25, 0.9569], ["F", "16j", 0.1808, 0.0378, 0.1201]], "relaxed_in": "r²SCAN+U (U = 3 eV on Cu)", "starting_structure": "a calculated one from the Materials Project"}, "ground_state": {"method": "r²SCAN+U", "program": "our DFT code", "energy_above_hull_meV_per_atom": 0, "magnetic_order": "antiferromagnetic"}, "notes_on_the_results": {"notes": ["The highest energy at which Cs 5p holds most of the states is −5.41 eV, with no empty range between that and the next filled states.", "The remaining notes are on the crystal's structure and ground state.", "The electrons with a U may settle in several states, and this is the lowest that a search found in this cell."]}, "run_times": {"this_property": ["Our DFT code, r²SCAN+U single point with density of states (18 atoms, 5×5×5 k-mesh, 11×11×11 k-mesh for the density of states, spin-polarised): 2.8 min on 16 vCPUs (Intel Xeon)."]}}